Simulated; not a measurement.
{"formula": "W5Mn", "space_group": "Cmmm", "property": "magnetic ordering temperature, exchange couplings and magnons", "method": {"name": "r²SCAN linear response, with a classical Monte Carlo", "program": "The DFT code and UppASD 6.0.2"}, "notes": ["The spins are turned slightly, with all the electrons free to relax, and the energy is mapped on E = −Σ J e·e over pairs of unit vectors, so a positive J favours parallel spins.", "The Curie–Weiss temperature is much rougher than an ordering temperature, and can have the wrong sign where couplings compete.", "A coupling's neighbours are the number of such pairs that an atom of its first site has, on average.", "An element's sites are numbered as they come in the structure.", "The values leave out spin–orbit coupling.", "The remaining notes are on the crystal's structure and ground state.", "r²SCAN can give a metal moments that are too large, or that the real one lacks, and can choose the wrong order."], "structure": {"cell": {"a": 4.422, "b": 13.242, "c": 3.157}, "sites": [["W", "2a", 0, 0, 0], ["W", "4i", 0, 0.3346, 0], ["W", "4j", 0, 0.1645, 0.5], ["Mn", "2c", 0.5, 0, 0.5]], "relaxed_in": "r²SCAN", "starting_structure": "a calculated one from the Alexandria database"}, "values": {"curie_temperature_K": 496, "mean_field_temperature_K": 618, "curie_weiss_temperature_K": 618, "model_keeps_the_order": true, "magnon_bandwidth_meV": 285, "spin_wave_stiffness_meV_Å2": 904, "exchange_stiffness_pJ_per_m": 8.2, "mean_spins_with_what_they_induce_μB": {"Mn": 2.09}, "chief_couplings": [{"pair": "Mn–Mn", "distance_Å": 3.16, "neighbours": 2, "J_meV": 32.6}, {"pair": "Mn–Mn", "distance_Å": 4.42, "neighbours": 2, "J_meV": -7.1}, {"pair": "Mn–Mn", "distance_Å": 5.43, "neighbours": 4, "J_meV": 12.7}, {"pair": "Mn–Mn", "distance_Å": 6.31, "neighbours": 2, "J_meV": 5.2}, {"pair": "Mn–Mn", "distance_Å": 7.66, "neighbours": 8, "J_meV": 3.6}, {"pair": "Mn–Mn", "distance_Å": 7.71, "neighbours": 4, "J_meV": 3.2}]}, "ground_state": {"method": "r²SCAN", "program": "dft", "energy_above_hull_meV_per_atom": 106, "magnetic_order": "ferromagnetic"}, "notes_on_the_results": {"notes": ["In this calculation it is a metal. The moments on W1 (0.29 μB) and W2 (0.22 μB) count as induced, and not as spins. Induced moments are by Hirshfeld's partitioning.", "All of one atom's couplings add up to: Mn +160 meV. The model fades them out between 12 and 24 Å, and each sum is of the faded ones, though the chief couplings are given whole.", "In the model this order is stable against every small turn, so no spiral, canting or other order lies lower.", "The magnons are from linear spin-wave theory without anisotropy. Their stiffness is the geometric mean of three principal values that run from 710 to 1300 meV Å². The higher magnons would be broadened by the electrons' spin flips.", "The response is on a k-mesh of 972 points, with a smearing of 0.1 eV.", "A metal's distant couplings converge slowly. In our test on 142 metals of up to 16 atoms, by the force theorem, a k-mesh 1.5 times as fine, with the couplings faded out by 36 Å, changed the mean-field temperature by a median 1%. It changed those stiffnesses and magnon speeds that we would give as values by a median 3%, and one in ten by over 14%, and it reversed the order's stability against small turns in 9 of the metals."]}, "run_times": {"this_property": ["r²SCAN single point (6 atoms, 144 k-points, spin-polarised, light settings): 9 s on 4 vCPUs (Intel Xeon).", "r²SCAN single point with exchange couplings (6 atoms, 972 k-points, spin-polarised): 7.1 min on 4 vCPUs (Intel Xeon).", "UppASD, classical Heisenberg Monte Carlo temperature scan with the model's ground state and spin waves (1 spin and 315 couplings per cell, supercells of some thousands of spins): 6.0 min on 2 vCPUs (AMD EPYC).", "Together these used 41 vCPU-minutes."]}}